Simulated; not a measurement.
{"material": "amorphous Zn₅₅Sn₃₀In₁₅ oxide", "nominal_atomic_percent": {"In": 6.32, "O": 57.89, "Sn": 12.63, "Zn": 23.16}, "how_its_cells_were_made": "The learned potential PET-MAD-S 1.6 cooled 6 melts of about 97 atoms (starting temperature 3300 to 3500 K) at 72 to 230 K/ps, with its pressure corrected to DFT's, to 45% of their starting temperature, and then to 300 K in a few ps. VASP, in r²SCAN+rVV10 without spin, then relaxed each glass's atoms and volume at 0 K. Springs kept the hot anions from pairing. So fast a quench leaves more disorder than a real glass has, and the composition may really crystallise or unmix.", "cell": "Number 4 of 6. One cell's values scatter about the glass's.", "atoms_in_the_cell": {"In": 6, "O": 55, "Sn": 12, "Zn": 22}, "structure": {"method": "A learned potential's quench, last relaxed in r²SCAN+rVV10 by our DFT code.", "cubic_cell_side_angstrom": 10.663, "positions_angstrom": {"In": [[1.15, 4.09, 1.17], [8.22, 9.99, 2.25], [7.51, 1.9, 4.08], [4.68, 0.52, 3.84], [3.17, 6.11, 6.11], [9.41, 4.18, 9.7]], "O": [[0.57, 4.29, 8.37], [9.06, 8.77, 6.85], [8.84, 0.39, 0.32], [2.31, 7.66, 9.94], [8.81, 5.33, 7.98], [7.93, 7.95, 9.48], [5.85, 6.24, 9.12], [0.34, 8.76, 4.83], [3.05, 10.39, 4.92], [0.01, 9.81, 8.91], [9.23, 0.98, 3.13], [9.95, 3.3, 5.67], [0.55, 6.95, 7.44], [8.11, 0.58, 5.64], [2.7, 2.61, 6.0], [1.38, 5.13, 5.26], [9.23, 5.81, 5.19], [5.59, 2.09, 4.79], [4.78, 7.08, 1.31], [4.03, 1.37, 0.41], [4.13, 4.49, 5.12], [6.54, 4.11, 6.5], [6.28, 0.89, 9.88], [6.39, 9.4, 7.41], [4.64, 3.38, 8.49], [9.79, 3.54, 1.01], [7.4, 3.49, 9.75], [2.82, 4.91, 2.66], [1.67, 7.82, 2.14], [6.07, 6.1, 3.52], [2.08, 1.54, 8.45], [4.07, 7.72, 7.09], [2.98, 5.37, 8.02], [10.48, 5.99, 2.91], [6.6, 8.97, 1.3], [1.12, 0.02, 2.72], [3.3, 2.08, 3.1], [4.49, 0.99, 7.03], [0.41, 0.44, 6.17], [0.74, 3.27, 3.18], [9.56, 2.01, 8.59], [1.09, 1.81, 0.51], [7.89, 3.85, 3.6], [4.77, 9.25, 9.87], [3.08, 7.45, 4.5], [10.65, 5.88, 10.54], [5.67, 9.34, 4.49], [5.13, 4.27, 0.67], [2.22, 9.51, 7.37], [6.39, 0.71, 2.44], [8.15, 8.63, 3.87], [3.79, 9.96, 2.03], [9.56, 8.66, 1.24], [2.46, 4.59, 10.34], [7.04, 7.17, 6.15]], "Sn": [[4.78, 5.33, 2.24], [1.45, 6.06, 9.16], [9.77, 4.31, 3.82], [10.41, 5.04, 6.68], [5.36, 10.53, 0.75], [9.2, 9.28, 10.07], [2.5, 0.95, 1.64], [2.47, 0.73, 6.67], [7.41, 9.28, 5.71], [4.87, 2.98, 6.45], [0.34, 9.03, 6.9], [2.48, 3.56, 4.26]], "Zn": [[8.0, 1.63, 9.63], [9.68, 7.46, 4.22], [1.98, 9.1, 3.64], [2.54, 3.36, 8.61], [7.01, 5.43, 5.13], [5.86, 7.52, 7.67], [10.63, 0.18, 4.28], [3.34, 8.64, 8.68], [0.47, 1.1, 9.31], [6.09, 7.99, 3.05], [3.16, 8.07, 1.0], [4.09, 8.82, 5.54], [5.42, 0.02, 8.37], [4.34, 5.15, 9.64], [1.73, 6.43, 3.51], [0.06, 7.17, 1.3], [8.39, 7.18, 7.71], [5.4, 2.69, 10.25], [6.83, 4.65, 8.31], [6.14, 7.65, 10.47], [10.01, 1.66, 1.48], [9.5, 1.63, 6.68]]}}, "density": {"method": "The volume that VASP's r²SCAN+rVV10 gave after the learned potential's quench.", "known_error": "It was 4% from the measured density (root mean square) in 45 oxide glasses and dense films.", "g_per_cm3": 6.07}, "thermal_conductivity": {"method": "Calculated by the harmonic theory of Allen and Feldman, in r²SCAN+rVV10 without spin, by our plane-wave PAW DFT code. That relaxed the cell's atoms again at its volume, to 0.003 eV/Å, and found its force constants by perturbation theory, at 500 eV and Γ. They were interpolated to 4×4×4 wavevectors, with the long-ranged forces of the Born charges. A mode's diffusivity sums its couplings to the others by the heat flux, and we gave that sum's delta function a Gaussian's standard deviation of 1 meV, which is four spacings of the lower half of the modes. The modes have Bose–Einstein statistics, and the structure is frozen at every temperature. Anharmonicity, the long free paths of sound waves, any electrons' heat and a film's interfaces are left out.", "known_error": "It usually reads low, and it failed its check on films. For about 55 bulk oxide glasses at room temperature, it gave a median 0.8 of the measured value, and 0.65 to 1.1 for eight in ten. About a quarter of those were measured as diffusivities, which we multiplied by our own heat capacities. For 19 oxide and nitride films the median was 0.8 too, but that range was 0.5 to 1.6, and it predicted the changes between one laboratory's films no better than assuming none. In–Zn and In–Ga–Zn oxides read 0.45 to 0.75, and no oxide of Hf or Zr could be checked. Other temperatures are nearly unchecked, and the cold values can be much lower still, as Si₃N₄'s was at 100 K.", "cautions": ["Some of these results are doubtful; see the notes after them."], "at_300_k_w_per_m_k": 0.744, "along_x_y_and_z_at_300_k_w_per_m_k": [0.745, 0.741, 0.744], "by_temperature_w_per_m_k": {"100 K": 0.429, "150 K": 0.558, "200 K": 0.644, "250 K": 0.703, "300 K": 0.744, "400 K": 0.792, "500 K": 0.818, "600 K": 0.834}, "notes_on_the_results": {"cautions": ["In this cell, the Bragg reflections are near or over our limit for a glass, so there may be some crystalline order."]}}, "dielectric_response": {"method": "Perturbation theory in r²SCAN+rVV10 by our DFT code, on a shifted 2×2×2 mesh, with the ions' part from the harmonic modes at Γ. One soft mode can dominate that part in a cell.", "known_error": "These weren't themselves checked against measurements. In 356 oxide cells both constants were a median 2% above those of a method in VASP, whose static constant erred by about 25% against measured oxides. That one was 1.6 to 1.8 times too high for five of nine films with much La or Zr, and only 0.4 to 0.6 of the four highest measured constants, those of Nb₂O₅, SrTa₂O₆, LaLuO₃ and a bismuth borate.", "electronic_dielectric_constant": 4.28, "static_dielectric_constant": 14.1, "mean_born_charges_e": {"In": 3.21, "O": -2.06, "Sn": 3.85, "Zn": 2.18}}, "notes_on_the_results": {"remarks": ["2 of the 6 melts showed Bragg peaks at first, and ended amorphous only when cooled again, faster."]}, "run_times": ["r²SCAN+rVV10 relaxation, perturbation theory with a field and Allen–Feldman sums in our DFT code (95 atoms): 547 s on 16 vCPUs (AMD EPYC)."]}